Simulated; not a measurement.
{"formula": "VAl28", "space_group": "I-43m", "property": "relaxed structure and formation energy", "method": {"name": "r²SCAN", "program": "dft", "known_error": "On magnetic metals in our tests, it missed measured formation enthalpies by 0.08 eV per atom and volumes by 2% on average. Its competing phases and elements may have used any of our builds. Put on one zero, their energies agreed within 0.13 meV per atom in nine of ten, but about one magnetic run in fifty ended in another state."}, "notes": ["A learned potential took the relaxation's first steps, and DFT finished it. No distortion of lower symmetry was looked for, except any that an order of spins or orbitals brings, so the crystal may be unstable against one.", "The hull is built from a list of measured and predicted phases of these elements, in the same method. Most of those were relaxed by a learned potential and then loosely by DFT, which in a few left the potential's cell as it was.", "In our tests the cohesive energies of 22 transition metals missed by 0.4 eV per atom on average, and a compound carries its elements' errors in proportion.", "The states at the Fermi level are averaged over about 0.1 eV.", "A label such as Al1 counts that element's sites, in the structure's order.", "The formation energy is relative to bcc V and fcc Al.", "Our list of phases has no other structure of this formula, so none was compared.", "r²SCAN can give a metal moments that are too large, or that the real one lacks, and can choose the wrong order."], "values": {"formation_energy_eV_per_atom": 0.057, "energy_above_hull_meV_per_atom": 103, "cohesive_energy_eV_per_atom": 3.57, "band_gap_eV": 0.0, "states_at_fermi_level_per_eV_per_atom": 0.44, "unenhanced_sommerfeld_coefficient_mJ_per_K2_per_mol_of_atoms": 1.04, "density_g_per_cm3": 2.84, "volume_Å3_per_atom": 16.25, "magnetic_order": "antiferromagnetic", "kind_of_order_is_decided_in_this_method": true, "net_moment_μB_per_formula_unit": 0.0, "dimensions_of_bonding": 3, "is_polar": false, "nearest_neighbours_Å": {"Al–Al": 2.58, "V–Al": 2.87}, "neighbours": {"V": "16 Al (4 at 2.87 and 12 at 3.06 Å)", "Al1": "9 Al (3 at 2.79 and 6 at 2.90 Å) and 1 V at 2.87 Å", "Al2": "10 Al at 2.58 to 2.90 Å and 1 V at 3.06 Å", "Al3": "12 Al at 2.69 to 2.99 Å"}, "lowest_mixture_of_other_formulas": [{"formula": "Al", "share_of_atoms": 0.862}, {"formula": "VAl3", "space_group": "I4/mmm", "share_of_atoms": 0.138, "formation_energy_eV_per_atom": -0.336, "structure_is_from": "the Materials Project"}], "energy_above_that_mixture_meV_per_atom": 103}, "structure": {"cell": {"a": 9.804}, "sites": [["V", "2a", 0, 0, 0], ["Al", "8c", 0.169, 0.169, 0.169], ["Al", "24g", 0.0931, 0.0931, 0.7165], ["Al", "24g", 0.1389, 0.1389, 0.4502]], "relaxed_in": "r²SCAN", "before_relaxation": {"source": "a calculated one from the Open Quantum Materials Database", "space_group": "I-43m", "cell": {"a": 9.899}, "sites": [["V", "2a", 0, 0, 0], ["Al", "8c", 0.1663, 0.1663, 0.1663], ["Al", "24g", 0.0933, 0.0933, 0.7164], ["Al", "24g", 0.1389, 0.1389, 0.4485]]}}, "run_times": {"relaxation_and_ground_state": ["The learned potential PET-OMat, first guess at the structure, which DFT may not use (29 atoms): 10 s on 4 vCPUs (Intel Xeon).", "r²SCAN single point, 2 runs (29 atoms): 10 s (5×5×5 k-mesh, light settings) and 16 s (3×3×3 k-mesh, spin-polarised) on 4 vCPUs.", "r²SCAN single point, 7 runs (spin-polarised): from 8 s (29 atoms, 108 k-points, light settings) to 40 s (58 atoms, 64 k-points, light settings) on 16 vCPUs, summing to 2.3 min.", "r²SCAN relaxation, 2 runs (spin-polarised): 20 s (29 atoms, 5×5×5 k-mesh, 6 steps) and 40 s (58 atoms, 54 k-points, 4 steps) on 16 vCPUs (AMD EPYC).", "r²SCAN single point with band energies (58 atoms, 5×5×5 k-mesh, bands at 19 k-points, spin-polarised): 54 s on 16 vCPUs (AMD EPYC).", "Together these used 70 vCPU-minutes."]}}